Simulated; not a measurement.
{"formula": "In2Si1.8Ge0.2O7", "space_group": "C2/m", "property": "random alloy", "of": {"alloy": "In2(Si1-xGex)2O7", "x": 0.1}, "method": {"name": "r²SCAN on a special quasirandom cell of 110 atoms, at 0 K and without the entropy of mixing; the gap is HSE06's without spin–orbit coupling, self-consistent on one k-point, plus what a dense mesh adds in the end members, and with degenerate band edges averaged", "program": "The DFT code, and icet 4.0 for the arrangement", "known_error": "In our tests on crystals other than halides to which it gave 4 to 6 eV, HSE06 missed 14 measured band gaps by 0.4 eV on average, nearly always too narrow, and 28 edges of absorption by as much, either way."}, "notes": ["In our tests two codes' mixing energies differed by up to 1.3 meV per atom, which here would be 0.08 eV in the interaction parameter.", "The cell holds only 2 Ge atoms, so it is a rough stand-in for a random alloy, above all for the bowing.", "The distances are means over each shared site's 4 nearest atoms.", "Coordinates of k are in the reciprocal axes of the conventional cell."], "values": {"band_gap_eV": 4.62, "band_gap_with_spin_orbit_eV": 4.62, "gap_type": "indirect", "valence_top_at": "zone-boundary point k = (0, 0, 0.5)", "conduction_bottom_at": "Γ", "least_direct_gap_eV": 4.68, "bowing_at_this_x_eV": 0.17, "end_members_gaps_in_this_structure_eV": {"In2Si2O7": 4.72, "In2Ge2O7": 3.86}, "mixing_energy_meV_per_atom": 1.8, "interaction_parameter_eV_per_shared_site": 0.108, "formation_energy_eV_per_atom": -2.442, "density_g_per_cm3": 5.08, "volume_Å3_per_atom": 12.09, "volume_above_vegards_law_percent": 0.0, "mean_nearest_neighbour_distances_Å": {"Si–O": 1.63, "Ge–O": 1.73}}, "structure": {"cell": {"a": 6.656, "b": 8.652, "c": 4.735, "beta": 102.82}, "sites": [["In", "4g", 0, 0.3077, 0], [{"Si": 0.9, "Ge": 0.1}, "4i", 0.2213, 0, 0.4098], ["O", "2c", 0, 0, 0.5], ["O", "4i", 0.3913, 0, 0.7182], ["O", "8j", 0.2354, 0.1567, 0.218]], "relaxed_in": "r²SCAN", "starting_structure": "one between the relaxed In2Si2O7 and In2Ge2O7, both begun in the structure of In2Si2O7, which is a measured one from the Crystallography Open Database"}, "ground_state": {"method": "r²SCAN", "program": "dft", "energy_above_hull_meV_per_atom": 2}, "notes_on_the_results": {"notes": ["The structure is the supercell's average, in In2Si2O7's symmetry, and the atoms lie up to 0.12 Å from its sites. A learned potential took the relaxation's first steps, and DFT finished it.", "The formation energy is relative to tetragonal In, diamond Si, diamond Ge and O₂ molecules.", "The In₂Ge₂O₇ on the hull lies 4 meV per atom below a measured form, which is in space group C2/m (COD 8100988)."]}, "run_times": {"this_property": ["r²SCAN single point, 2 runs (11 atoms): 6 s (80 k-points, spin-polarised) and 20 s (288 k-points) on 4 vCPUs (AMD EPYC).", "r²SCAN relaxation (11 atoms, 80 k-points, 5 steps): 11 s on 4 vCPUs (Intel Xeon 6975P-C).", "r²SCAN single point with band energies (11 atoms, 80 k-points, bands at 148 k-points): 3 s on 16 vCPUs (AMD EPYC).", "r²SCAN single point with band energies (11 atoms, 80 k-points, bands at 30 k-points): 8 s on 4 vCPUs (AMD EPYC).", "The learned potential PET-MAD, first guess at the structure, which DFT may not use (11 atoms): 15 s on 4 vCPUs (AMD EPYC).", "r²SCAN single point, 4 runs (11 atoms): from 8 s (80 k-points) to 13 s (288 k-points) on 4 vCPUs (Intel Xeon), summing to 40 s.", "r²SCAN relaxation (11 atoms, 75 k-points, 5 steps): 10 s on 4 vCPUs (Intel Xeon).", "r²SCAN relaxation (110 atoms, 2×2×2 k-mesh, 5 steps): 57 s on 16 vCPUs (Intel Xeon).", "r²SCAN single point with band energies, 4 runs (11 atoms): from 4 s (10 k-points, bands at 6 k-points) to 13 s (75 k-points, bands at 114 k-points) on 4 vCPUs (Intel Xeon), summing to 27 s.", "r²SCAN single point with band energies (110 atoms, 1 k-point, bands at 7 k-points): 21 s on 16 vCPUs (Intel Xeon).", "The learned potential PET-MAD, relaxations of the shaken end members, with the choice of their supercell (110 atoms): 2.0 min on 4 vCPUs (Intel Xeon).", "HSE06 single point with band energies, 4 runs (11 atoms, bands at 6 k-points): from 6 s (48 k-points) to 19 s (75 k-points) on 16 vCPUs, summing to 56 s.", "icet and the learned potential PET-MAD, search for a special quasirandom structure, and its relaxation to start DFT from (110 atoms): 40 s on 4 vCPUs (Intel Xeon).", "r²SCAN+SOC single point with band energies, 2 runs (11 atoms, 10 k-points, bands at 6 k-points): 10 to 11 s each on 4 vCPUs (Intel Xeon).", "HSE06 single point with unfolded bands (110 atoms, 1 k-point, bands at 6 k-points): 28 min on 16 vCPUs (Intel Xeon).", "Together these used 8.4 vCPU-hours.", "Its runs, timed or not, include those on its pure end members."]}}